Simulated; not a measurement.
{"formula": "BaGeN2", "space_group": "Cmce", "property": "Seebeck coefficient against doping and temperature", "of": {"carriers": "holes"}, "method": {"name": "Boltzmann equation at a constant relaxation time, on HSE06's bands with spin–orbit coupling, as our own script fitted them to its levels and r²SCAN's", "program": "The DFT code and BoltzTraP2 26.3.1", "known_error": "In our only tests with gaps over 1 eV in r²SCAN, on three oxides and TiCoSb, whose gaps reach 2.2 eV, it fell short of all 14 measured coefficients, typically by a third."}, "notes": ["BoltzTraP2 interpolated the bands from 152 k-points that symmetry leaves distinct, and misses further points near the edges by about 1 meV.", "Each mass is that of one parabolic band with as many holes and the same conductivity or Seebeck coefficient.", "While one sign of carrier conducts, the coefficient depends on how the relaxation time changes with energy, and not on its length. The second set of values has scattering in proportion to the density of states, which in doped crystals missed measurements by more, nearly always falling short, and sometimes had the wrong sign.", "Doping only moves the Fermi level in the static crystal's bands, which is crude at 10²¹ per cm³. Phonon drag and polarons are left out, and whether the crystal can be so doped or so heated isn't calculated.", "The remaining notes are on the crystal's structure and ground state.", "The gap in r²SCAN is typically 20 to 30% too narrow, by our tests."], "caution": "Some of these results are doubtful; see the notes after them.", "values": {"net_doping_per_cm3": [1e+18, 1e+19, 1e+20, 1e+21], "seebeck_coefficient_microvolt_per_K": {"300 K": [578, 381, 195, 69], "600 K": [690, 492, 300, 148], "900 K": [770, 572, 376, 201]}, "seebeck_coefficient_with_scattering_by_density_of_states_microvolt_per_K": {"300 K": [512, 316, 141, 3], "600 K": [612, 414, 221, 52], "900 K": [674, 476, 280, 101]}, "seebeck_coefficient_by_axis_microvolt_per_K": {"a": {"300 K": [572, 376, 189, 68], "600 K": [682, 484, 292, 140], "900 K": [757, 559, 364, 188]}, "b": {"300 K": [520, 323, 137, 122], "600 K": [672, 475, 291, 188], "900 K": [796, 598, 406, 246]}, "c": {"300 K": [591, 394, 206, 68], "600 K": [702, 504, 310, 156], "900 K": [783, 585, 389, 214]}}, "conductivity_over_relaxation_time_1e18_per_ohm_m_s": {"300 K": [0.022, 0.22, 2.1, 16], "600 K": [0.018, 0.18, 1.7, 14], "900 K": [0.014, 0.14, 1.4, 12]}, "conductivity_over_relaxation_time_by_axis_1e18_per_ohm_m_s": {"a": {"300 K": [0.038, 0.38, 3.6, 25], "600 K": [0.03, 0.29, 2.9, 23], "900 K": [0.023, 0.23, 2.2, 19]}, "b": {"300 K": [0.0019, 0.019, 0.15, 0.69], "600 K": [0.0011, 0.011, 0.1, 0.81], "900 K": [0.0009, 0.009, 0.088, 0.82]}, "c": {"300 K": [0.025, 0.25, 2.5, 21], "600 K": [0.022, 0.22, 2.2, 19], "900 K": [0.019, 0.19, 1.9, 17]}}, "fermi_level_below_the_valence_band_top_eV": {"300 K": [-0.11, -0.05, 0.02, 0.16], "600 K": [-0.28, -0.16, -0.04, 0.12], "900 K": [-0.49, -0.31, -0.13, 0.07]}, "conductivity_mass_in_electron_masses": {"300 K": [1.3, 1.3, 1.4, 1.8], "600 K": [1.6, 1.6, 1.6, 2.0], "900 K": [2.0, 2.0, 2.0, 2.3]}, "seebeck_mass_in_electron_masses": {"300 K": [1.9, 1.9, 2.0, 2.4], "600 K": [2.3, 2.3, 2.4, 3.0], "900 K": [2.8, 2.8, 2.9, 3.2]}, "highest_power_factor_over_relaxation_time_1e10_W_per_m_K2_s": {"300 K": 8.4, "600 K": 32, "900 K": 51}, "doping_at_that_power_factor_per_cm3": {"300 K": 2e+20, "600 K": 1e+21, "900 K": 1e+21}, "seebeck_coefficient_at_that_power_factor_microvolt_per_K": {"300 K": 150, "600 K": 148, "900 K": 201}, "gap_of_these_bands_eV": 3.41}, "structure": {"cell": {"a": 5.807, "b": 11.868, "c": 7.701}, "sites": [["Ba", "8f", 0, 0.1715, 0.0714], ["Ge", "8f", 0, 0.0554, 0.6453], ["N", "8e", 0.25, 0.3775, 0.25], ["N", "8f", 0, 0.1004, 0.4066]], "relaxed_in": "r²SCAN", "starting_structure": "a calculated one from the Open Quantum Materials Database"}, "ground_state": {"method": "r²SCAN", "program": "dft", "energy_above_hull_meV_per_atom": 0, "magnetic_order": "none"}, "notes_on_the_results": {"notes": ["The bands are r²SCAN's, corrected by a fit to HSE06's own levels at 38 k-points. Near the edges the fit misses a point that is left out of it by about 3 meV, on average.", "The bands have a gap of 3.41 eV, against a gap of 2.70 eV in r²SCAN with spin–orbit coupling.", "Within 0.3 eV of their top, the valence bands have maxima at Γ (one valley), at the zone-boundary point k = (0, 1, 0) (one valley, 0.17 eV lower) and at a point near k = (0.21, 0.99, 0) (2 valleys, 0.21 eV lower). Here k is in the reciprocal axes of the conventional cell. Valleys with a barrier of under 15 meV between them count as one.", "The values without an axis are for grains of all orientations side by side. It can conduct under 5% as well along b as it does at best, so the coefficient there is of little use.", "The highest power factor is sought among the dopings of 10¹⁷ to 10²¹ per cm³ that give the coefficient the carriers' own sign, and leave the Fermi level within 0.5 eV of the gap. At 600 and 900 K it is still rising at one of those limits."]}, "run_times": {"this_property": ["r²SCAN+SOC single point with band energies, 6 runs (16 atoms, 45 k-points): from 8 s (bands at 8 k-points) to 27 s (bands at 59 k-points) on 16 vCPUs (AMD EPYC), summing to 1.8 min.", "Gaussian-process model of a hybrid's correction to the bands, 3 runs: 1 to 2 s each on 4 vCPUs (AMD EPYC), summing to 5 s.", "HSE06+SOC single point with band energies, 3 runs (16 atoms, 3×3×3 k-mesh, light settings): from 63 s (bands at 9 k-points) to 72 s (bands at 12 k-points) on 32 vCPUs (AMD EPYC), summing to 3.3 min.", "BoltzTraP2, band interpolation and Boltzmann transport (16 atoms, 13 bands, 152 irreducible k-points): 6 s on 4 vCPUs (AMD EPYC).", "BoltzTraP2, band interpolation and search for valleys (16 atoms, 13 bands, 152 irreducible k-points): 3 s on 4 vCPUs (AMD EPYC).", "Together these used 2.3 vCPU-hours."]}}